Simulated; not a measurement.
{"step": "CH2C(CH2)CH2O* + O* → CH2C(CH2)CHO* + OH*", "face": "Ru(0001)", "about": "Part of a network of reactions for the thermal atomic layer deposition of Ru on itself. The slab was cut from the crystal at rev-vdW-DF2's lattice (a = 2.711, c = 4.276 Å), and is 6.4 Å thick, with its lowest 50% of atoms held. In rev-vdW-DF2's tests of this slab with Cl, CO and an adatom, a finer k-mesh than the energies' moved an energy of adsorption by up to 0.01 eV (0.5%), a wider cell (where the site was the same) by 0.01 eV (0.6%), and more held layers by 0.07 eV (3.3%), where the percentages are of those energies' mean size.", "method": "Plane-wave PAW DFT in our DFT code. rev-vdW-DF2 made the structures and vibrations, from starts that learned potentials proposed, and r²SCAN+rVV10, optB88-vdW and RPBE are single points on those structures. optB88-vdW is close kin to rev-vdW-DF2, so their agreement shows little, and RPBE has no dispersion, so it binds large fragments too weakly. A star marks what is adsorbed. Each fragment is alone in its cell on a clean face, where a film that grows is crowded and rough. Energies are electronic, with no zero-point energy unless they say so. The slab is Ru64, with its lowest 32 atoms held, in a cell of 1.02 nm² by 22.5 Å, with a dipole correction. Its k-mesh is 2×2 shifted for structures and 3×3 shifted for energies, which are extrapolated from a Gaussian smearing of 0.2 eV. Each energy had a search for lower electronic states. rev-vdW-DF2's also tested for a magnet, and the other methods have spin only where it found one. Wavenumbers are with the slab held still, so by the reduced mass the stretch of a bond to one of its atoms is too low, by up to about half where that atom is much the lighter. Reactants and products are each at their lowest found, and apart, from runs that aren't among those timed here. Atoms count as bonded within 1.22 times the sum of their covalent radii plus 0.1 Å, and hollows of different stacking aren't told apart.", "search": "The learned potential PET-MAD began 18 scans and 40 guesses with the bonds half made, and refined the lowest, which it also tried at 24 other places. Another learned potential climbed from 32 copies of the lowest tops. DFT tried 2 of the lowest paths, and a lower one may exist. Moves between sites and conformers are taken to be faster than the step. One calculator jumped between all these structures, which is the likely cause of any warning on its trajectory's energy.", "known_errors": ["Against 15 barriers of small molecules on Ru, Rh, Ir and NiAl, derived from measurements (three are those of functionals that match molecular beams, one of them RPBE), the mean absolute error was 0.41 eV (46% of the mean size) in rev-vdW-DF2, 0.50 (55%) in r²SCAN+rVV10, 0.35 (39%) in optB88-vdW and 0.16 (18%) in RPBE. On average rev-vdW-DF2 put the 7 from the gas 0.56 eV (77%) too low, the 5 splittings on the surface 0.29 eV (31%) too low and the 3 recombinations 0.28 eV (22%) too high. In rev-vdW-DF2, 29 differences between them of over 0.2 eV (0.87 on average) were 58% off, and 86% had the right sign. So rev-vdW-DF2 missed our pass mark (0.2 eV and 25%, with differences under 50% off and 85% right in sign). RPBE met it. Trends between faces are barely tested. No measured case had a halogen, a precursor or a large ligand, or was on Mo or a silicide.", "A random 162 steps were searched again on PET-MAD alone, about three times as hard and from another seed. In rev-vdW-DF2 its top was over 0.1 eV lower (about 14% of a typical barrier) in 24, and that much higher in 11. Only 10 of the lower ones were converged saddles that lead to the products, and those were at most 0.5 eV lower.", "As a test of the program alone, VASP made r²SCAN+rVV10 single points on the same structures for 1099 steps of smaller fragments without spin. Its barriers differed from our DFT code's by a mean 0.004 eV (0.6% of their mean size), and by at most 0.03."], "outcome": "The top is a saddle that was converged on DFT's forces, with a negative curvature along its mode. DFT relaxations from its two sides gave the structures before and after it. Those could stop at 0.05 eV/Å, so either may be a shelf and no true minimum.", "top_above_the_reactants_eV": {"rev-vdW-DF2": 1.56, "r²SCAN+rVV10": 1.68, "optB88-vdW": 1.52, "RPBE": 1.47, "range": "0.21 eV, 13% of their mean size (0.16 eV without RPBE)"}, "reaction_energy_eV": {"rev-vdW-DF2": 0.35, "r²SCAN+rVV10": 0.44, "optB88-vdW": 0.27, "RPBE": 0.23, "range": "0.21 eV, 65% of their mean size (0.17 eV without RPBE)", "signs": "agree"}, "rates": {"about": "By transition-state theory, at kT/h over the highest in free energy of the top and the two sides, with no tunnelling, diffusion or count of equivalent paths. Where two fragments meet, a constant is per site, and is to be multiplied by both coverages. The adsorbate's atoms vibrate harmonically on a rigid slab, with imaginary modes and those under 50 cm⁻¹ raised to that, which understates the entropy of what is loosely bound.", "°C": [200, 300, 400], "forward": {"rev-vdW-DF2_zero_point_change_to_the_top_eV": -0.1, "rev-vdW-DF2_prefactor_over_the_top_at_300_°C_per_s": "1.1e+13", "log10_rate_constant_per_s": {"rev-vdW-DF2": [-2.6, 0.2, 2.2], "r²SCAN+rVV10": [-3.9, -0.9, 1.2], "optB88-vdW": [-2.2, 0.5, 2.4], "RPBE": [-1.6, 1.0, 2.8], "range": [2.3, 1.9, 1.6], "range_without_RPBE": [1.7, 1.4, 1.2]}}, "backward": {"rev-vdW-DF2_zero_point_change_to_the_top_eV": -0.12, "rev-vdW-DF2_prefactor_over_the_top_at_300_°C_per_s": "2.9e+12", "log10_rate_constant_per_s": {"rev-vdW-DF2": [0.9, 2.9, 4.3], "r²SCAN+rVV10": [0.4, 2.5, 4.0], "optB88-vdW": [0.4, 2.5, 4.0], "RPBE": [0.6, 2.6, 4.1], "range": [0.5, 0.4, 0.3], "range_without_RPBE": [0.5, 0.4, 0.3]}}}, "in_rev-vdW-DF2": {"apart": {"CH2C(CH2)CH2O*": "C to 3 Ru (×2); C to 1 Ru; O to 2 Ru", "O*": "O to 3 Ru", "CH2C(CH2)CHO*": "C to 1 Ru (×3); O to 1 Ru", "OH*": "O to 3 Ru"}, "along_the_path": {"before": {"eV_against_the_top_on_the_structures_mesh": -1.21, "parting_C8–H10_Å": 1.11, "forming_H10–O12_Å": 2.96, "bonded": "C to 1 Ru (×2); C to 2 Ru; O to 1 Ru; O to 3 Ru"}, "top": {"eV_against_the_top_on_the_structures_mesh": 0.0, "parting_C8–H10_Å": 1.49, "forming_H10–O12_Å": 1.3, "bonded": "C to 1 Ru (×4); H to 1 Ru; O to 1 Ru; O to 3 Ru"}, "after": {"eV_against_the_top_on_the_structures_mesh": -1.1, "parting_C8–H10_Å": 3.87, "forming_H10–O12_Å": 0.97, "bonded": "C to 1 Ru (×4); O to 1 Ru; O to 3 Ru"}}, "at_the_top": {"bonds_to_the_slab_Å": {"C1–Ru(s)": [2.19], "C4–Ru(s)": [2.32], "C5–Ru(s)": [2.21], "C8–Ru(s)": [2.33], "H10–Ru(s)": [1.83], "O11–Ru(s)": [2.04], "O12–Ru(s)": [2.03, 2.06, 2.2]}, "own_bonds_Å": {"C1–C4": 1.47, "C4–C5": 1.42, "C4–C8": 1.5, "C8–O11": 1.36}, "bader_charge_e": -1.4, "bader_charges_e": {"C1": -0.17, "C4": -0.08, "C5": -0.15, "C8": 0.4, "O11": -1.0, "O12": -0.92}, "work_function_eV": {"clean": 5.3, "with_it": 4.77}, "d_band_centre_of_the_bonded_atoms_when_clean_eV": -1.46, "largest_move_of_a_slab_atom_Å": 0.11, "wavenumbers_cm-1": "1419i 100 119 175 289 301 325 343 359 379 398 446 498 561 585 640 744 808 875 893 931 957 974 1001 1111 1202 1269 1303 1410 1413 1535 2772 2961 2997 3030 3077", "structure_Å": "C1 0.00 0.00 2.17; H2 0.92 0.39 2.63; H3 -0.28 -0.97 2.60; C4 -1.10 0.98 2.12; C5 -0.89 2.38 2.19; H6 0.09 2.74 2.51; H7 -1.75 2.99 2.51; C8 -2.51 0.47 2.18; H9 -2.65 -0.13 3.12; H10 -2.56 -0.97 1.77; O11 -3.52 1.36 2.02; O12 -2.39 -2.19 1.36; Ru(s) 0.37 -0.41 0.06; Ru(s) -1.00 1.95 0.02; Ru(s) -2.39 -0.42 0.04; Ru(s) -3.72 1.86 0.05; Ru(s) -3.80 -2.85 0.06; Ru(s) -0.95 -2.86 0.06"}}, "run_times": ["a search for a fragment's poses with the learned potential PET-MAD (75 atoms): 198 s on 16 vCPUs (AMD EPYC).", "a search for a step's saddles with the learned potential PET-MAD (76 atoms): 1,626 s on 16 vCPUs (AMD EPYC).", "rev-vdW-DF2 search for a saddle and its ends in our DFT code, with the learned potential PET-MAD choosing the steps (76 atoms): 523 s on 16 vCPUs (AMD EPYC).", "rev-vdW-DF2 relaxation of a slab in our DFT code (64 atoms): 29 s on 16 vCPUs (AMD EPYC).", "rev-vdW-DF2 single point on a slab in our DFT code, with a search for lower electronic states, 3 runs (64 to 76 atoms): 16 to 310 s each on 16 vCPUs (AMD EPYC).", "r²SCAN+rVV10 single point on a slab in our DFT code, with a search for lower electronic states, 2 runs (64 to 76 atoms): 130 to 152 s each on 16 vCPUs (AMD EPYC).", "optB88-vdW single point on a slab in our DFT code, with a search for lower electronic states, 2 runs (64 to 76 atoms): 32 to 57 s each on 16 vCPUs (AMD EPYC).", "RPBE single point on a slab in our DFT code, with a search for lower electronic states, 2 runs (64 to 76 atoms): 24 to 33 s each on 16 vCPUs (AMD EPYC).", "searches for saddles and their ends with a learned potential, and not DFT (76 atoms): 20 s on one shared H100.", "rev-vdW-DF2 force constants of an adsorbate by finite differences in our DFT code, 2 runs (76 atoms): 389 to 414 s each on 16 vCPUs (AMD EPYC)."]}